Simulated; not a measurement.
{"material": "A free film of non-polar orthorhombic (Pbcn) ZrO2 with (101) faces, 5 layers of cations thick, at its crystal's own lattice, bare", "series": ["A free film of non-polar orthorhombic (Pbcn) ZrO2 with (101) faces, at its crystal's own lattice, bare. What changes is the thickness.", "A free film of ZrO2 with faces that come from the fluorite cube's {110}, 5 layers of cations thick, at its crystal's own lattice, bare. What changes is the phase and its face.", "A free film of a compound in the phase non-polar orthorhombic (Pbcn) with (101) faces, 5 layers of cations thick, at its crystal's own lattice, bare. What changes is the compound."], "method": "Plane-wave PAW DFT in VASP 6.6.1, with static nuclei and a 600 eV cutoff, on a neutral periodic film of Zr10O20 with 14 Å of vacuum and a dipole correction. It was cut from the crystal's r²SCAN+rVV10 structure (indexed on a cell of 5.029, 5.615 and 5.183 Å at 90.0°, 90.0° and 90.0°), with a face of 5.615 × 7.222 Å at 90.0°. Energies are on a 2×1 k-mesh that is shifted off Γ. Levels are on a 2×2 one with Γ, which can miss a band's edge, and so are HSE06's energies, as differences from r²SCAN+rVV10's. One-shot HSE06 is HSE06's energy and levels on r²SCAN+rVV10's orbitals, without self-consistency. There is no vibrational energy, substrate or electrode. The learned potential PET-MAD, with an electrostatic term of ours, relaxed 784 arrangements of a face on 3 cuts of the crystal, with the inside held, and then 80 whole films. It also relaxed 14 starts made from the forms that like films take at another thickness or strain, in a smaller cell or in a like compound. This film comes from such a start. With steps from PET-MAD, r²SCAN+rVV10 relaxed 6 structures, and this is the lowest that keeps the phase. The others ended +0.01, -0.08, -0.24, -0.44 and -0.44 eV from it. One that only DFT keeps may have little or no barrier against leaving its phase. No larger cell was searched, and no other phase unless this film or a like one fell into it. Every atom was free, with no symmetry. The other functionals' values are single points on that structure and on its crystal's. By our own marks, a film keeps its phase if at most a twentieth of its middle layers' bonds break, as few are new, and as vectors they lie within 0.35 Å of the crystal's on average. A bond that moves by over 1.2 Å counts as broken.", "known_errors": ["r²SCAN+rVV10's bare surface energies, as means over Wulff shapes, against 17 measured on oxides, nearly all by calorimetry on powders: 28% off on average (our mark is 25%), and 7 are too large in size; the changes between them are 79% off (mark 50%), and 37 of 49 go the right way. This missed our marks. The measurements disagree too: monoclinic ZrO2 has 3.45 J/m² by its heat of solution (Radha et al., 2009), and 1.93 by that of adsorbing water (Drazin and Castro, 2015).", "r²SCAN+rVV10's shifts of the outer atoms, against 18 from diffraction on TiO2, Al2O3, MgO and ZnO: 64% off on average (our mark is 40%), and 12 are too large in size; 16 of 18 have the right sign. This missed our marks.", "The crystals' ionisation energies in HSE06, one-shot or self-consistent, against 9 from photoemission on oxides and GaN: 7% off on average (our mark is 10%), and 3 are too large in size; the changes between them are 71% off (mark 50%), and 24 of 27 go the right way. This missed our marks.", "A search with twice the effort, from another seed, found a lower form, by over 0.02 J/m², in 0 of 40 bare films that keep their phase. The largest gain was 0.00 J/m², or 0% of their mean surface energy.", "The records give the forms so found, but a film with no such start may have missed as much.", "In PBEsol, Quantum ESPRESSO's energies for each area differ from VASP's by 1.1% on average, in 82 of our bare films.", "On average over the 319 of our bare ZrO2 films that had both, one-shot HSE06 differs from self-consistent HSE06 by 0.2% in the energy for each area, +0.05 eV (+0.6%) in the ionisation energy and +0.12 eV (+2.4%) in the gap."], "doubts": ["Some of these results are doubtful; see the notes after them."], "thickness_at_the_crystal's_density_nm": 0.9, "r²SCAN+rVV10_phase": "Of the 30 bonds that its middle has as cut, it has broken 0, and it has made 1 new. As vectors they lie 0.32 Å from the crystal's. The coordination there is 5.8. So it keeps its phase. It is only metastable, as another film that was found lies 0.44 eV a cell (44 meV per cation) lower in r²SCAN+rVV10, at the same lattice. Of the 30 bonds that that one's middle has as cut, it has broken 2, and it has made 6 new. As vectors they lie 0.63 Å from the crystal's. The coordination there is 6.3. So it has left its phase, as it was cut. Of the compound's crystals that we calculated, each turned and strained to fit, the nearest to its middle is non-polar orthorhombic (Pbcn), with the atoms a root-mean-square 0.61 Å off, and the next is polar orthorhombic (Pca2₁), at 0.61 Å. That is no close fit.", "energies": {"about": "The film's energy over that of its crystal, for the area of its two faces, so it's their mean.", "surface_energy_J_per_m2": {"r²SCAN+rVV10": 1.774, "r²SCAN": 1.578, "PBEsol": 1.459, "LDA": 1.657, "one-shot HSE06": 1.519, "HSE06": 1.513, "spread_as_percent_of_the_main_value": 18}, "the_compound's_usual_phase": "monoclinic (P2₁/c)", "the_film's_energy_over_that_phase's_crystal_meV_per_cation": {"r²SCAN+rVV10": 1040.5, "r²SCAN": 924.5, "PBEsol": 897.9, "LDA": 1037.1, "one-shot HSE06": 877.3, "HSE06": 878.1}, "its_own_crystal's_part_of_that_meV_per_cation": {"r²SCAN+rVV10": 142.5, "r²SCAN": 125.9, "PBEsol": 159.5, "LDA": 198.1, "one-shot HSE06": 108.6, "HSE06": 112.1}}, "r²SCAN+rVV10_stress": {"about": "The film's stress beyond its crystal's, as the mean of its two faces. It's positive where a face would shrink, and x is along the cell's first axis.", "surface_stress_N_per_m": {"xx": 2.56, "yy": 4.5, "xy": 1.85}}, "levels_eV": {"the_top's_vacuum_over_the_bottom's": {"r²SCAN+rVV10": -0.37, "r²SCAN": -0.38, "PBEsol": -0.34, "LDA": -0.34, "HSE06": -0.41}, "about_the_edges": "Against the vacuum beside each face. The film's own edges are its last filled and first empty levels, wherever in the film they lie. The crystal's edges are those of the bulk, placed by the mean potential at the middle layers' cations, so they leave out surface states and confinement.", "the_film's_own_edges": {"r²SCAN+rVV10": {"top": {"ionisation_energy": 5.82, "electron_affinity": 2.17}, "bottom": {"ionisation_energy": 6.19, "electron_affinity": 2.54}, "gap": 3.65}, "one-shot HSE06": {"top": {"ionisation_energy": 6.57, "electron_affinity": 1.79}, "bottom": {"ionisation_energy": 6.95, "electron_affinity": 2.17}, "gap": 4.78}, "HSE06": {"top": {"ionisation_energy": 6.46, "electron_affinity": 1.85}, "bottom": {"ionisation_energy": 6.88, "electron_affinity": 2.26}, "gap": 4.62}}, "the_crystal's_edges": {"r²SCAN+rVV10": {"top": {"ionisation_energy": 6.18, "electron_affinity": 1.16}, "bottom": {"ionisation_energy": 6.55, "electron_affinity": 1.53}, "gap": 5.02}, "one-shot HSE06": {"top": {"ionisation_energy": 6.92, "electron_affinity": 0.65}, "bottom": {"ionisation_energy": 7.3, "electron_affinity": 1.02}, "gap": 6.28}, "HSE06": {"top": {"ionisation_energy": 6.85, "electron_affinity": 0.67}, "bottom": {"ionisation_energy": 7.26, "electron_affinity": 1.08}, "gap": 6.18}}}, "r²SCAN+rVV10_structure": {"about": "Coordinations are Hoppe's effective ones, with their weighted bond lengths. An anion's charge is Bader's, with its hydrogens'. A face's anions are those down to 1.2 Å under its outer layer of cations.", "space_group_within_0.05_A": "P1", "its_cut_leaves_two_like_faces": true, "the_crystal": {"coordination": 5.7, "bond_A": 2.096, "bader_charge_e": 2.69, "anions": ["8 O on 3 cations at 2.11 Å, -1.34 e"]}, "layers_of_cations_from_the_top": {"coordination": [5.2, 6.1, 5.8, 5.6, 4.7], "bond_A": [2.094, 2.156, 2.095, 2.104, 2.06], "bader_charge_e": [2.59, 2.67, 2.68, 2.66, 2.61]}, "spacings_between_them_A": [1.272, 2.028, 1.901, 1.556], "their_changes_from_the_crystal's_percent": [-29.5, 12.4, 5.4, -13.8], "each_face's_anions_and_any_foreign_ones_inside": {"top": ["1 O on 2 cations at 2.03 Å, -1.29 e", "3 O on 3 cations at 2.18 Å, -1.33 e"], "bottom": ["2 O on 2 cations at 2.01 Å, -1.26 e", "3 O on 3 cations at 2.15 Å, -1.35 e"]}, "cell_A": [[5.615, 0.0, 0.0], [0.0, 7.222, 0.0], [0.0, 0.0, 21.9]], "fractional_positions": {"O": "0.4545 0.4649 0.6807; 0.9934 0.4807 0.6775; 0.0877 0.9705 0.6695; 0.5609 0.8474 0.6530; 0.4613 0.2079 0.6018; 0.9435 0.2384 0.5963; 0.9284 0.6900 0.5838; 0.3863 0.6114 0.5749; 0.1120 0.9656 0.5249; 0.6134 0.9725 0.5153; 0.6392 0.3879 0.5068; 0.1340 0.4057 0.4793; 0.8749 0.6913 0.4464; 0.3726 0.7583 0.4313; 0.4431 0.1425 0.4229; 0.9212 0.1595 0.4038; 0.5102 0.4369 0.3546; 0.0547 0.4784 0.3483; 0.6440 0.8176 0.3401; 0.2039 0.9683 0.3193", "Zr": "0.1932 0.2482 0.6629; 0.2471 0.7058 0.6538; 0.6996 0.4633 0.6070; 0.7907 0.9649 0.5936; 0.3340 0.1896 0.5118; 0.1702 0.6843 0.5036; 0.7756 0.4215 0.4210; 0.7070 0.9274 0.4208; 0.2288 0.2255 0.3554; 0.3174 0.7076 0.3443"}}, "notes_on_the_results": {"doubts": ["ZrO2's free Pbcn crystal isn't quite a minimum in r²SCAN+rVV10. ", "No barrier towards the lower film was calculated, so this one may only rest on a shoulder on the way there."]}, "run_times": ["a crystal's r²SCAN+rVV10 relaxation in VASP, with steps from PET-MAD, 10 runs (12 to 24 atoms): 274 to 1,537 s each on 16 vCPUs (AMD EPYC, Intel Xeon).", "a search of the faces with the learned potential PET-MAD, 4 runs (30 atoms): 131 to 434 s each on 16 vCPUs (AMD EPYC, Intel Xeon).", "a film's r²SCAN+rVV10 relaxation in VASP, with steps from PET-MAD, 6 runs (30 atoms): 431 to 2,015 s each on 16 vCPUs (AMD EPYC, Intel Xeon).", "relaxations with the learned potential PET-MAD, 3 runs (30 atoms): 37 to 67 s each on 8 vCPUs (AMD EPYC, Intel Xeon).", "a film's single points in VASP, in r²SCAN+rVV10, r²SCAN, PBEsol and the LDA, with Bader's charges by critic2 (30 atoms): 325 s on 16 vCPUs (Intel Xeon).", "a film's one-shot HSE06 single point in VASP, after one in r²SCAN+rVV10 (30 atoms): 266 s on 16 vCPUs (Intel Xeon).", "a film's HSE06 single point in VASP, after one in r²SCAN+rVV10 (30 atoms): 1,167 s on 32 vCPUs (Intel Xeon).", "a crystal's single points in VASP, in r²SCAN+rVV10, r²SCAN, PBEsol and the LDA, with Bader's charges by critic2 (12 atoms): 175 s on 8 vCPUs (Intel Xeon).", "a crystal's one-shot HSE06 single point in VASP, after one in r²SCAN+rVV10, 3 runs (12 atoms): 156 to 199 s each on 8 vCPUs (AMD EPYC, Intel Xeon).", "a crystal's HSE06 single point in VASP, after one in r²SCAN+rVV10, 3 runs (12 atoms): 838 to 1,148 s each on 32 vCPUs (AMD EPYC, Intel Xeon).", "a crystal's single points in VASP, in r²SCAN+rVV10, r²SCAN, PBEsol and the LDA, with Bader's charges by critic2, 2 runs (12 atoms): 179 to 256 s each on 16 vCPUs (AMD EPYC).", "a crystal's r²SCAN+rVV10 relaxation in VASP, with steps from PET-MAD, 2 runs (12 atoms): 330 to 446 s each on 8 vCPUs (Intel Xeon)."]}